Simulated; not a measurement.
{"formula": "Ca4BiNTe", "space_group": "Cmcm", "property": "phonon spectrum", "method": {"name": "harmonic phonons by finite displacements in r²SCAN+rVV10", "program": "The DFT code for the forces and phonopy 4.13 for the interpolation, with our own scripts for the force constants and sums", "known_error": "In our tests of r²SCAN on insulators without moments, the highest optical frequency at Γ, without any longitudinal shift, was typically 1.3% from the measured one (91 crystals) and the entropy at 298 K 1.2% (62), with nine in ten within about 6 and 4%, but one soft polar mode was 30% too low."}, "notes": ["The force constants are from frozen waves at 6 distinct wavevectors, on a superlattice that is at least 13 Å across.", "The LO–TO splitting is from Born charges and ε∞ found by perturbation theory with r²SCAN.", "The sums over the modes are given whether or not the crystal survives to each temperature, and leave out anharmonicity and thermal expansion.", "An instability between the calculated wavevectors could be missed, as could a weak one to a uniform strain.", "The Debye temperature is that of a Debye spectrum with the same mean frequency, and can lie far from the usual one, which rests on the sound waves.", "The dispersion's lines are in the reciprocal axes of the conventional cell, and run from Γ up to the wave that doubles the primitive cell. A point with * is interpolated, which is least sure for the lowest branches, and can make a real mode imaginary. At ζ = 0 the longitudinal modes have their shift for that direction.", "Wavevectors q are in the reciprocal axes of the conventional cell. After ≡ comes the shortest equivalent one.", "The vibrations are calculated without spin–orbit coupling, which can shift them with such heavy atoms.", "The remaining notes are on the crystal's structure and ground state.", "Without spin–orbit coupling, the gap in r²SCAN+rVV10 of a compound of Pb, Bi or Po can be far wider than the real one, as it is in PbTe and Bi₂Te₃.", "With spin–orbit coupling a gap in r²SCAN+rVV10 is usually too narrow, so it needn't be nearer the real one than the gap without."], "structure": {"cell": {"a": 6.768, "b": 15.988, "c": 6.774}, "sites": [["Ca", "4c", 0, 0.0943, 0.25], ["Ca", "4c", 0, 0.4029, 0.25], ["Ca", "8d", 0.25, 0.25, 0], ["Bi", "4c", 0, 0.8936, 0.25], ["N", "4c", 0, 0.2515, 0.25], ["Te", "4c", 0, 0.6067, 0.25]], "relaxed_in": "r²SCAN+rVV10", "starting_structure": "a calculated one from the Alexandria database"}, "values": {"has_imaginary_modes": false, "highest_frequency_cm-1": 477, "optical_frequencies_at_gamma_cm-1": [66, 66, 79, 81, 82, 84, 85, 89, 97, 103, 104, 104, 114, 115, 133, 139, 139, 148, 148, 148, 148, 165, 168, 180, 197, 201, 202, 205, 222, 250, 252, 252, 323, 339, 355, 372, 373, 454, 456], "frequencies_at_zone_boundary_cm-1": {"q = (1, 0, 0) ≡ (0, 1, 0)": [31, 31, 62, 63, 76, 78, 80, 81, 83, 84, 92, 93, 98, 103, 103, 117, 118, 133, 133, 135, 142, 148, 150, 150, 165, 170, 180, 200, 202, 205, 221, 222, 250, 253, 253, 323, 339, 373, 374, 409, 454, 455], "q = (0, 0, 1/2)": [52, 52, 58, 58, 74, 74, 81, 81, 84, 84, 95, 95, 117, 117, 121, 121, 128, 128, 137, 137, 142, 142, 161, 161, 175, 175, 190, 190, 213, 213, 227, 227, 228, 228, 295, 295, 322, 322, 414, 414, 448, 448], "q = (1/2, 1/2, 0)": [55, 59, 62, 62, 76, 76, 77, 82, 84, 85, 90, 99, 113, 115, 116, 117, 129, 130, 136, 136, 137, 138, 170, 170, 179, 180, 189, 190, 210, 213, 223, 225, 228, 228, 293, 294, 327, 327, 415, 415, 443, 448], "q = (1, 0, 1/2) ≡ (0, 1, 1/2)": [62, 62, 64, 64, 79, 79, 80, 80, 81, 81, 96, 96, 108, 108, 114, 114, 131, 131, 132, 132, 139, 139, 178, 178, 181, 181, 188, 188, 211, 211, 222, 222, 228, 228, 292, 292, 333, 333, 415, 415, 444, 444], "q = (1/2, 1/2, 1/2)": [66, 66, 71, 71, 73, 73, 79, 79, 89, 89, 93, 93, 108, 108, 111, 111, 136, 136, 138, 138, 155, 155, 173, 173, 179, 179, 193, 193, 214, 214, 227, 227, 238, 238, 292, 292, 312, 312, 378, 378, 477, 477]}, "dispersion_cm-1": {"(ζ, 0, 0)": {"ζ = 0": [0, 0, 0, 66, 66, 79, 81, 82, 84, 85, 89, 97, 103, 104, 104, 114, 133, 139, 139, 145, 147, 148, 148, 149, 165, 168, 180, 197, 201, 202, 205, 222, 250, 252, 257, 323, 339, 355, 373, 439, 453, 456], "ζ = 1/2*": [53, 57, 63, 65, 75, 77, 80, 81, 82, 85, 92, 98, 108, 113, 117, 122, 127, 131, 132, 137, 139, 143, 162, 176, 176, 181, 188, 190, 211, 217, 218, 227, 228, 229, 292, 295, 322, 331, 414, 416, 442, 449], "ζ = 1": [31, 31, 62, 63, 76, 78, 80, 81, 83, 84, 92, 93, 98, 103, 103, 117, 118, 133, 133, 135, 142, 148, 150, 150, 165, 170, 180, 200, 202, 205, 221, 222, 250, 253, 253, 323, 339, 373, 374, 409, 454, 455]}, "(0, ζ, 0)": {"ζ = 0": [0, 0, 0, 66, 66, 79, 81, 82, 84, 85, 89, 97, 103, 104, 104, 114, 115, 133, 139, 147, 148, 148, 148, 157, 165, 175, 180, 197, 201, 202, 205, 235, 250, 252, 252, 323, 339, 372, 373, 413, 453, 456], "ζ = 1/2*": [21, 22, 47, 64, 65, 80, 81, 81, 84, 84, 88, 100, 101, 101, 103, 116, 116, 135, 136, 144, 147, 147, 149, 149, 165, 171, 180, 201, 202, 205, 207, 232, 250, 253, 253, 323, 339, 373, 374, 411, 454, 455], "ζ = 1": [31, 31, 62, 63, 76, 78, 80, 81, 83, 84, 92, 93, 98, 103, 103, 117, 118, 133, 133, 135, 142, 148, 150, 150, 165, 170, 180, 200, 202, 205, 221, 222, 250, 253, 253, 323, 339, 373, 374, 409, 454, 455]}, "(0, 0, ζ)": {"ζ = 0": [0, 0, 0, 66, 66, 79, 81, 82, 84, 85, 89, 97, 103, 104, 104, 115, 133, 139, 139, 144, 147, 148, 148, 148, 165, 168, 180, 197, 201, 202, 205, 222, 250, 252, 257, 323, 339, 355, 372, 440, 453, 456], "ζ = 1/4*": [25, 35, 52, 66, 70, 73, 80, 81, 83, 87, 91, 100, 107, 108, 116, 119, 129, 131, 138, 143, 144, 146, 152, 162, 171, 172, 176, 193, 199, 211, 215, 225, 241, 246, 269, 318, 325, 343, 384, 442, 442, 454], "ζ = 1/2": [52, 52, 58, 58, 74, 74, 81, 81, 84, 84, 95, 95, 117, 117, 121, 121, 128, 128, 137, 137, 142, 142, 161, 161, 175, 175, 190, 190, 213, 213, 227, 227, 228, 228, 295, 295, 322, 322, 414, 414, 448, 448]}}, "density_of_states": {"bin_width_cm-1": 25, "percent_of_modes": [0, 2, 11, 16, 11, 11, 9, 6, 8, 7, 1, 2, 4, 2, 1, 3, 1, 2, 3, 0]}, "mean_frequency_cm-1": 179, "mean_frequency_by_element_cm-1": {"Ca": 178, "Bi": 75, "N": 380, "Te": 88}, "debye_temperature_of_the_mean_frequency_K": 344, "widest_gap_cm-1": 0, "zero_point_energy_meV_per_atom": 33.3, "vibrational_free_energy_meV_per_atom": {"50 K": 33, "100 K": 28, "200 K": 9, "298 K": -22, "600 K": -157, "1000 K": -395}, "vibrational_entropy_J_per_K_mol_atoms": {"50 K": 4.1, "100 K": 12.2, "200 K": 25.1, "298 K": 34.0, "600 K": 50.7, "1000 K": 63.3}, "isochoric_heat_capacity_J_per_K_mol_atoms": {"50 K": 7.9, "100 K": 15.5, "200 K": 21.2, "298 K": 23.0, "600 K": 24.4, "1000 K": 24.8}, "isochoric_specific_heat_at_298_K_J_per_g_K": 0.316, "mean_on_site_force_constant_N_per_m": {"Ca": 85, "Bi": 77, "N": 124, "Te": 63}, "rms_displacement_along_one_axis_at_298_K_Å": {"Ca": 0.1, "Bi": 0.092, "N": 0.087, "Te": 0.097}, "rms_displacement_along_one_axis_at_0_K_Å": {"Ca": 0.052, "Bi": 0.034, "N": 0.059, "Te": 0.04}, "rms_displacement_by_axis_at_298_K_Å": {"Ca": {"a": 0.1, "b": 0.099, "c": 0.101}, "Bi": {"a": 0.094, "b": 0.087, "c": 0.094}, "N": {"a": 0.08, "b": 0.099, "c": 0.08}, "Te": {"a": 0.099, "b": 0.091, "c": 0.1}}}, "ground_state": {"method": "r²SCAN+rVV10", "program": "dft", "energy_above_hull_meV_per_atom": 28, "magnetic_order": "none"}, "notes_on_the_results": {"notes": ["The optical frequencies at Γ are without the shift of the longitudinal modes, which takes none above the highest.", "The zone's boundary is listed only where a wave doubles the cell. The softest mode there has 48% of its kinetic energy on Bi, 28% on Ca and 21% on Te, and moves the atoms mostly along a.", "The spectrum has no gap wider than 6 cm⁻¹."]}, "run_times": {"this_property": ["r²SCAN+rVV10 single point, 63 runs: from 27 s (14 atoms, 192 k-points) to 2.1 min (28 atoms, 96 k-points) on 16 vCPUs, summing to 64 min.", "r²SCAN DFPT permittivity and Born charges with their ground state (14 atoms, 72 k-points, further k-points of its own for the field's response): 78 s on 16 vCPUs (AMD EPYC).", "phonopy, phonon spectrum and thermal properties from given force constants (14 atoms): 3 s on 4 vCPUs (AMD EPYC).", "phonopy, phonon density of states from given force constants (14 atoms): 2 s on 4 vCPUs (AMD EPYC).", "phonopy, phonon dispersion from given force constants (14 atoms): 1 s on 4 vCPUs (AMD EPYC).", "Together these used 18 vCPU-hours."]}}